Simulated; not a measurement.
{"property": "hyperfine couplings of a paramagnetic defect, as ESR and ENDOR would see them", "host": "wurtzite AlN", "formula": "AlN", "defect": "Co on a site of Al", "symbol": "Co_Al", "charge": 0, "spin_S": "2", "method": "Every coupling is calculated by DFT, and not measured, in the plane-wave PAW program VASP 6.6.1 (a patched build), with the tensors as in Szász, Hornos, Marsman and Gali (Phys. Rev. B 88, 075202). Each is under its method's name: the screened hybrid HSE06; DD-PBE0, an unscreened hybrid with a share of 1/ε∞ = 0.236 of exact exchange (with ε∞ from r²SCAN in our DFT code); the meta-GGA r²SCAN; or the GGA PBEsol. With less exact exchange a trapped carrier tends to spread further. The cell has 160 sites, on r²SCAN's lattice from our DFT code, with the Γ point alone, a cutoff of 400 eV and the PAW files Al_GW, Co_pv and N. The starting structure and the spin came from an earlier search over sites, shapes and spins, in r²SCAN and HSE06 in our DFT code. HSE06 relaxed it at that spin, aiming at forces under 0.05 eV/Å. Each method was then made self-consistent at that one structure and spin, from HSE06's orbitals. To show the one k-point's error, which is probably smaller in the hybrids, PBEsol was also run on a 2×2×2 Monkhorst–Pack mesh. The contact term includes VASP's perturbative term for the core's polarisation at Co and N, which VASP finds with a GGA's potential in every method. It leaves out the frozen core's polarisation at Al. No zero-field splitting is given, since this method can't give one for spins on heavier atoms or on separate anions. The calculation is scalar-relativistic, with no spin–orbit coupling, and so has no g shift and no orbital term. It has no vibrations either. Nuclear spins, moments and abundances are from EasySpin's table, after Stone (IAEA INDC(NDS)-0658 and 0650).", "lab_check": "For transition-metal guests' own nuclei, the method missed its check against 28 measured couplings: HSE06's median error in a coupling's size was 39%, with 8 within 30%. DD-PBE0's was 39%, r²SCAN's 51% and PBEsol's 48%. Even the 16 d³ and d⁵ ions of V to Fe, which have little orbital moment, were all too small in size in HSE06, by 30 to 57%. The 5 d⁷ and d⁸ ions of Co, Ni and Cu, whose orbital term is left out, were all too large, by 15 to 216%. For nuclei other than transition-metal guests' own, the method passed its check against 73 measured couplings of 45 centres: HSE06's median error in a coupling's size was 7%, with 65 within 30%. DD-PBE0's was 7%, r²SCAN's 10% and PBEsol's 19%. HSE06's median error in 16 measured quadrupole couplings' sizes was 8%, and 58 of 71 centres had the point group of their source's model. Signs weren't checked, and many of the measured values were read from abstracts or from others' tables. Another 8 measured centres have no finished calculation.", "known_error": "In tests in HSE06 on a few centres, the largest coupling of the atom with the most spin changed by up to 7% in a cell twice as large (5 centres, in SiC, AlN, Si₃N₄ and HfO₂), by up to 3% with a higher cutoff and finer grids (9 centres), and by under 1% when relaxed further (10). In the first two of those tests, weaker couplings changed by up to 11% and 6%. All of those were at the Γ point. For five more centres in smaller cells of InGaZnO₄, In₂O₃ and ZnO, three of them at a mean-value point, the higher cutoff and finer grids changed none by over 4%. In narrower gaps the spin reaches further, and the errors are larger: for Se⁺ in Si, in PBEsol, 512 sites on a mesh changed the nearest Si's coupling by about 20%, and a weaker one by over a factor of two. Each PAW file was tested on a few small radicals or free ions, against all-electron X2C in PySCF in the same functional, with the coupling's operator by our own code. Each isotope below has VASP's error in a for the worst test with s-like spin, and for the worst with pure p or d spin, whose a comes from polarisation alone, where there was such a test. Those errors are percentages of the all-electron HSE06 value, and a positive one lies on the side away from zero. With p or d spin, much of r²SCAN's and PBEsol's difference from HSE06 in a is this error in the core's treatment, so b and the atoms' spins compare the functionals more fairly. The field gradients weren't tested in that way. Quadrupole couplings of B, Zn, Ga, Ge and In may be somewhat off. Searching 47 defects again, with three times the random moves, found a state that was over 0.1 eV lower at 5 of their 154 stable charges (3%), all in oxides.", "definitions": "Couplings are for H = S·A·I, with the state's whole spin S, and include the sign of the isotope's magnetic moment. The isotropic part a is the contact term. The axial part b is half of the dipolar principal value of largest size, so an axial tensor has a + 2b along its axis and a − b across it. At g = 2, 28.0 MHz splits a line by 1 mT. Vzz is the electric field gradient's principal value of largest size, and η is |Vxx − Vyy|/|Vzz|. In the methods other than HSE06, b and Vzz are from the principal values whose axes lie nearest to HSE06's. An atom's spin is the net spin, in electrons, of all the space that is nearer to it than to any other atom, so a vacancy's is shared among its neighbours. The parts by angular momentum are those within its PAW sphere, which misses much of a diffuse orbital and can take in some of a neighbour's. Places are in Å from the defect's middle. They and the axes are in the Cartesian frame of the primitive cell below. A small v is a vacancy.", "notes": ["In PBEsol and PBEsol on the mesh a level is partly filled, or a filled one lies above an empty one, so there the state isn't a gapped ground state at this spin.", "Spin lies in the d shell of Co. Except in high-spin d⁵ and octahedral d³, the missing orbital term can change its couplings by up to a factor of three, or even their sign.", "The quadrupole coupling of Al may be somewhat too small, through its PAW file."], "structure_in_HSE06": {"in_words": "One Co lies on a 4-fold site of Al, with 4 N at 1.93 to 1.96 Å.", "atoms_as_element_x_y_z_spin": ["Co 0.00 0.00 0.00 3.04", "N 1.59 -0.92 -0.57 0.21", "N -0.02 1.85 -0.59 0.19", "N -1.61 -0.91 -0.60 0.19", "N 0.00 0.00 1.96 0.19"]}, "spin_on_all_atoms_by_element": {"HSE06": {"Al": 0.1, "Co": 3.04, "N": 0.86}, "DD-PBE0": {"Al": 0.1, "Co": 3.02, "N": 0.87}, "r²SCAN": {"Al": 0.12, "Co": 2.9, "N": 0.99}, "PBEsol": {"Al": 0.17, "Co": 2.74, "N": 1.1}, "PBEsol on the mesh": {"Al": 0.17, "Co": 2.74, "N": 1.09}}, "isotopes": {"⁵⁹Co": {"I": "7/2", "γ/2π_MHz/T": 10.077, "Q_barn": 0.42, "natural_abundance_percent": 100.0, "tests_on_radicals": {"with pure d spin": {"all_electron_a_in_HSE06_MHz": -307, "VASP's_error_percent": {"HSE06": 6, "r²SCAN": 34, "PBEsol": 7}}}}, "¹⁴N": {"I": "1", "γ/2π_MHz/T": 3.078, "Q_barn": 0.02044, "natural_abundance_percent": 99.632, "tests_on_radicals": {"with s-like spin": {"all_electron_a_in_HSE06_MHz": 127, "VASP's_error_percent": {"HSE06": 2, "r²SCAN": 13, "PBEsol": 5}}, "with pure p spin": {"all_electron_a_in_HSE06_MHz": 26.2, "VASP's_error_percent": {"HSE06": 6, "r²SCAN": 67, "PBEsol": 22}}, "VASP's_error_in_b_in_HSE06_percent": 3}}, "²⁷Al": {"I": "5/2", "γ/2π_MHz/T": 11.103, "Q_barn": 0.1466, "natural_abundance_percent": 100.0, "tests_on_radicals": {"with s-like spin": {"all_electron_a_in_HSE06_MHz": 640, "VASP's_error_percent": {"HSE06": -1, "r²SCAN": -5, "PBEsol": 0}}, "with pure p spin": {"all_electron_a_in_HSE06_MHz": -118, "VASP's_error_percent": {"HSE06": 4, "r²SCAN": 11, "PBEsol": -4}}, "VASP's_error_in_b_in_HSE06_percent": 0}}}, "about_the_shells": "No symmetry was imposed on the runs. The approximate point group has those of the crystal's operations that keep the nearby atoms within 0.07 Å (0.2 Å in a flexible network, if its bonds match), and the main spins and their couplings within 15%, in HSE06 or on a mesh if one was run. Spins and tensors are averaged over it, since the supercell and its k-point often have less symmetry than the defect. Where they split like nuclei by more than that, the group found is too low. A shell is the nuclei of one element that lie about as far from the defect's middle and whose principal values match within about 5% of the largest, by symmetry or by chance. Its values are their mean, and its place, neighbours and axis are those of one of them. Only the defect's own atoms, those with the most spin and the most strongly coupled are given, and none that lies nearly as close to the defect's image in the next cell. The values are for one frozen structure, whose spin can be gathered on fewer atoms than ESR finds. A real centre that hops or tunnels between like distortions shows their average, and one on another of the host's sites may differ.", "approximate_point_group": "Cs", "shells": [{"nucleus": "⁵⁹Co", "count": 1, "role": "the defect's own and the one with the most spin in HSE06", "place_Å": "0.00 0.00 0.00", "neighbours": "4 N at 1.93 to 1.96 Å", "spin_on_each_atom": {"HSE06": 3.037, "DD-PBE0": 3.024, "r²SCAN": 2.895, "PBEsol": 2.737, "PBEsol on the mesh": 2.74}, "spin_in_its_sphere_in_HSE06": {"s": 0.003, "p": 0.103, "d": 2.875}, "isotropic_a_MHz": {"HSE06": -129, "DD-PBE0": -129, "r²SCAN": -101, "PBEsol": -91.0, "PBEsol on the mesh": -90.8}, "core's_part_of_a_in_HSE06_MHz": -187, "axial_b_MHz": {"HSE06": 44.3, "DD-PBE0": 44.1, "r²SCAN": 39.4}, "principal_values_in_HSE06_MHz": [-174, -173, -40.5], "axis_of_b_in_HSE06": "0.75 -0.43 0.50", "quadrupole_coupling_eQVzz/h_MHz": {"HSE06": 207, "DD-PBE0": 206, "r²SCAN": 182, "PBEsol": 31.8, "PBEsol on the mesh": 30.5}, "η_in_HSE06": 0.06}, {"nucleus": "¹⁴N", "count": 1, "place_Å": "0.00 0.00 1.96", "from_the_nearest_atom_with_the_most_spin_Å": 1.96, "neighbours": "3 Al at 1.88 Å and 1 Co at 1.96 Å", "spin_on_each_atom": {"HSE06": 0.185, "DD-PBE0": 0.187, "r²SCAN": 0.207, "PBEsol": 0.225, "PBEsol on the mesh": 0.225}, "spin_in_its_sphere_in_HSE06": {"s": 0.01, "p": 0.12}, "isotropic_a_MHz": {"HSE06": 5.96, "DD-PBE0": 5.91, "r²SCAN": 7.09, "PBEsol": 5.07, "PBEsol on the mesh": 5.12}, "core's_part_of_a_in_HSE06_MHz": -2.25, "axial_b_MHz": {"HSE06": 1.57, "DD-PBE0": 1.57, "r²SCAN": 1.6, "PBEsol": 1.43, "PBEsol on the mesh": 1.45}, "principal_values_in_HSE06_MHz": [9.09, 4.92, 3.87], "axis_of_b_in_HSE06": "-0.06 0.04 1.00", "quadrupole_coupling_eQVzz/h_MHz": {"HSE06": 0.76, "DD-PBE0": 0.77, "r²SCAN": 0.8, "PBEsol": 0.77, "PBEsol on the mesh": 0.76}, "η_in_HSE06": 0.52}, {"nucleus": "¹⁴N", "count": 3, "place_Å": "1.59 -0.92 -0.57", "from_the_nearest_atom_with_the_most_spin_Å": 1.93, "neighbours": "3 Al at 1.88 to 1.91 Å and 1 Co at 1.93 Å", "spin_on_each_atom": {"HSE06": 0.196, "DD-PBE0": 0.198, "r²SCAN": 0.219, "PBEsol": 0.234, "PBEsol on the mesh": 0.233}, "spin_in_its_sphere_in_HSE06": {"s": 0.009, "p": 0.127}, "isotropic_a_MHz": {"HSE06": 5.49, "DD-PBE0": 5.44, "r²SCAN": 6.69, "PBEsol": 4.41, "PBEsol on the mesh": 4.54}, "core's_part_of_a_in_HSE06_MHz": -2.39, "axial_b_MHz": {"HSE06": 1.46, "DD-PBE0": 1.46, "r²SCAN": 1.5, "PBEsol": 1.37, "PBEsol on the mesh": 1.35}, "principal_values_in_HSE06_MHz": [8.41, 4.5, 3.58], "axis_of_b_in_HSE06": "0.80 -0.46 -0.40", "quadrupole_coupling_eQVzz/h_MHz": {"HSE06": 0.66, "DD-PBE0": 0.67, "r²SCAN": 0.7, "PBEsol": 0.69, "PBEsol on the mesh": 0.69}, "η_in_HSE06": 0.58}, {"nucleus": "²⁷Al", "count": 2, "place_Å": "1.55 2.70 0.02", "from_the_nearest_atom_with_the_most_spin_Å": 3.11, "neighbours": "4 N at 1.89 to 1.90 Å", "spin_on_each_atom": {"HSE06": 0.011, "DD-PBE0": 0.011, "r²SCAN": 0.013, "PBEsol": 0.014, "PBEsol on the mesh": 0.014}, "spin_in_its_sphere_in_HSE06": {"s": 0.002, "p": 0.003, "d": 0.003}, "isotropic_a_MHz": {"HSE06": 3.56, "DD-PBE0": 3.69, "r²SCAN": 4.0, "PBEsol": 3.63, "PBEsol on the mesh": 3.63}, "axial_b_MHz": {"HSE06": 0.76, "DD-PBE0": 0.77, "r²SCAN": 0.81, "PBEsol": 0.73, "PBEsol on the mesh": 0.74}, "principal_values_in_HSE06_MHz": [5.08, 3.05, 2.53], "axis_of_b_in_HSE06": "0.72 0.66 0.22", "quadrupole_coupling_eQVzz/h_MHz": {"HSE06": 1.34, "DD-PBE0": 1.33, "r²SCAN": 1.28, "PBEsol": 1.3, "PBEsol on the mesh": 1.25}, "η_in_HSE06": 0.96}, {"nucleus": "²⁷Al", "count": 1, "place_Å": "1.55 -0.89 -2.48", "from_the_nearest_atom_with_the_most_spin_Å": 3.06, "neighbours": "4 N at 1.89 to 1.91 Å", "spin_on_each_atom": {"HSE06": 0.01, "DD-PBE0": 0.01, "r²SCAN": 0.011, "PBEsol": 0.012, "PBEsol on the mesh": 0.012}, "spin_in_its_sphere_in_HSE06": {"s": 0.002, "p": 0.003, "d": 0.003}, "isotropic_a_MHz": {"HSE06": 3.22, "DD-PBE0": 3.34, "r²SCAN": 3.5, "PBEsol": 3.07, "PBEsol on the mesh": 3.17}, "axial_b_MHz": {"HSE06": 0.86, "DD-PBE0": 0.87, "r²SCAN": 0.91, "PBEsol": 0.85, "PBEsol on the mesh": 0.85}, "principal_values_in_HSE06_MHz": [4.95, 2.62, 2.1], "axis_of_b_in_HSE06": "-0.25 0.15 0.96", "quadrupole_coupling_eQVzz/h_MHz": {"HSE06": 2.78, "DD-PBE0": 2.8, "r²SCAN": 2.87, "PBEsol": 2.61, "PBEsol on the mesh": 2.59}, "η_in_HSE06": 0.06}, {"nucleus": "²⁷Al", "count": 1, "place_Å": "1.56 -0.90 2.51", "from_the_nearest_atom_with_the_most_spin_Å": 3.09, "neighbours": "4 N at 1.88 to 1.90 Å", "spin_on_each_atom": {"HSE06": 0.007, "DD-PBE0": 0.007, "r²SCAN": 0.008, "PBEsol": 0.011, "PBEsol on the mesh": 0.011}, "spin_in_its_sphere_in_HSE06": {"s": 0.001, "p": 0.003, "d": 0.002}, "isotropic_a_MHz": {"HSE06": 1.45, "DD-PBE0": 1.53, "r²SCAN": 1.59, "PBEsol": 1.54, "PBEsol on the mesh": 1.6}, "axial_b_MHz": {"HSE06": 0.75, "DD-PBE0": 0.75, "r²SCAN": 0.79, "PBEsol": 0.78, "PBEsol on the mesh": 0.78}, "principal_values_in_HSE06_MHz": [2.95, 1.01, 0.4], "axis_of_b_in_HSE06": "0.71 -0.41 0.57", "quadrupole_coupling_eQVzz/h_MHz": {"HSE06": 1.82, "DD-PBE0": 1.82, "r²SCAN": 1.81, "PBEsol": 1.88, "PBEsol on the mesh": 1.85}, "η_in_HSE06": 0.11}, {"nucleus": "²⁷Al", "count": 2, "place_Å": "1.55 -2.70 0.02", "from_the_nearest_atom_with_the_most_spin_Å": 3.12, "neighbours": "4 N at 1.88 to 1.90 Å", "spin_on_each_atom": {"HSE06": 0.008, "DD-PBE0": 0.008, "r²SCAN": 0.009, "PBEsol": 0.013, "PBEsol on the mesh": 0.014}, "spin_in_its_sphere_in_HSE06": {"s": 0.001, "p": 0.002, "d": 0.003}, "isotropic_a_MHz": {"HSE06": 1.28, "DD-PBE0": 1.36, "r²SCAN": 1.3, "PBEsol": 2.89, "PBEsol on the mesh": 3.42}, "axial_b_MHz": {"HSE06": 0.65, "DD-PBE0": 0.65, "r²SCAN": 0.65, "PBEsol": 0.74, "PBEsol on the mesh": 0.73}, "principal_values_in_HSE06_MHz": [2.57, 0.82, 0.45], "axis_of_b_in_HSE06": "-0.28 0.95 -0.12", "quadrupole_coupling_eQVzz/h_MHz": {"HSE06": 1.44, "DD-PBE0": 1.44, "r²SCAN": 1.4, "PBEsol": 1.33, "PBEsol on the mesh": 1.32}, "η_in_HSE06": 0.66}, {"nucleus": "²⁷Al", "count": 2, "place_Å": "-1.58 2.70 0.02", "from_the_nearest_atom_with_the_most_spin_Å": 3.13, "neighbours": "4 N at 1.88 to 1.90 Å", "spin_on_each_atom": {"HSE06": 0.007, "DD-PBE0": 0.007, "r²SCAN": 0.008, "PBEsol": 0.013, "PBEsol on the mesh": 0.013}, "spin_in_its_sphere_in_HSE06": {"p": 0.001, "d": 0.003}, "isotropic_a_MHz": {"HSE06": 1.06, "DD-PBE0": 1.14, "r²SCAN": 1.02, "PBEsol": 2.61, "PBEsol on the mesh": 3.24}, "axial_b_MHz": {"HSE06": 0.62, "DD-PBE0": 0.62, "r²SCAN": 0.61, "PBEsol": 0.72, "PBEsol on the mesh": 0.7}, "principal_values_in_HSE06_MHz": [2.3, 0.62, 0.26], "axis_of_b_in_HSE06": "-0.63 0.76 0.17", "quadrupole_coupling_eQVzz/h_MHz": {"HSE06": 1.57, "DD-PBE0": 1.57, "r²SCAN": 1.55, "PBEsol": 1.38, "PBEsol on the mesh": 1.36}, "η_in_HSE06": 0.67}], "agreement_between_methods": {"about": "Each is against HSE06. The overlap is 1 − Σ|s − s′|/Σ(|s| + |s′|) over all atoms, and is 1 where their spins are the same. The counts and the mean are over the shells above that have a principal value of 5 MHz or more in HSE06, and the mean is of the changes' sizes, in the principal value whose axis lies nearest to that of HSE06's largest. DD-PBE0 has nearly HSE06's share of exact exchange in this host, so their agreement is little test.", "DD-PBE0": {"overlap_of_the_atoms'_spins": 1.0, "shells_with_the_same_sign_of_a": "4 of 4", "same_strongest_shell": true, "mean_change_in_the_largest_principal_value_percent": 1}, "r²SCAN": {"overlap_of_the_atoms'_spins": 0.96, "shells_with_the_same_sign_of_a": "4 of 4", "same_strongest_shell": true, "mean_change_in_the_largest_principal_value_percent": 14}, "PBEsol": {"overlap_of_the_atoms'_spins": 0.93, "shells_with_the_same_sign_of_a": "4 of 4", "same_strongest_shell": true, "mean_change_in_the_largest_principal_value_percent": 18}}, "host_crystal": {"space_group": "P6_3mc", "primitive_cell_Å": ["3.1071 0.0000 0.0000", "-1.5536 2.6908 0.0000", "0.0000 0.0000 4.9789"], "supercell_matrix": [[-4, 0, 0], [1, -2, 2], [2, 5, 0]], "nearest_image_Å": 12.4}, "run_times": ["a rough start in PBEsol or PBEsol+U, an HSE06 relaxation, and the couplings in HSE06 and then in the three other methods, and in PBEsol on a mesh, in VASP (160 atoms): 5,343 s on 16 vCPUs (Intel Xeon)."]}